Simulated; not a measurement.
{"formula": "Sr2MnPdO6", "space_group": "R-3", "property": "magnetic ordering temperature, exchange couplings and magnons", "method": {"name": "r²SCAN+U (U = 1.7 eV on Mn) fit to collinear orders' energies, with a classical Monte Carlo", "program": "The DFT code and UppASD 6.0.2", "known_error": "On oxides and fluorides with a U it was mostly too low, and came within a quarter of the measured ordering temperature for 7 of 9 in our first test but only 1 of 11 in a second, where it gave 0.1 to 2 times the measured one, and it was far too high for a ferromagnetic iodide."}, "notes": ["The couplings are from the energies of collinear orders, with the relaxed crystal held. 14 runs were made, in cells of up to 40 atoms. The k-meshes have 45 to 96 points.", "The magnons are from linear spin-wave theory without anisotropy.", "The Curie–Weiss temperature is much rougher than an ordering temperature, and can have the wrong sign where couplings compete.", "A coupling's neighbours are the number of such pairs that an atom of its first site has, on average.", "With the same couplings, quantum spins S would have mean-field and Curie–Weiss temperatures (S + 1)/S times as large as these classical ones.", "With a U the couplings and magnons may still be too strong. Classical spins order too low, which can hide that in the temperature.", "The remaining notes are on the crystal's structure and ground state.", "In our tests on oxides, the gap in r²SCAN with a U missed measured ones by 0.5 eV on average, and was about as often too wide as too narrow.", "r²SCAN+U can choose the wrong magnetic order, or give one to a crystal that really has none."], "structure": {"cell": {"a": 5.54, "c": 13.202}, "sites": [["Sr", "6c", 0, 0, 0.2501], ["Mn", "3a", 0, 0, 0], ["Pd", "3b", 0, 0, 0.5], ["O", "18f", 0.0092, 0.4493, 0.7482]], "relaxed_in": "r²SCAN+U (U = 1.7 eV on Mn)", "starting_structure": "a calculated one from the Alexandria database"}, "values": {"curie_temperature_K": 98, "mean_field_temperature_K": 116, "curie_weiss_temperature_K": 116, "model_keeps_the_order": true, "magnon_bandwidth_meV": 36, "spin_wave_stiffness_meV_Å2": 178, "exchange_stiffness_pJ_per_m": 1.8, "mean_spins_with_what_they_induce_μB": {"Mn": 3.0}, "chief_couplings": [{"pair": "Mn–Mn", "distance_Å": 5.44, "neighbours": 6, "J_meV": 0.56}, {"pair": "Mn–Mn", "distance_Å": 5.54, "neighbours": 6, "J_meV": 0.56}, {"pair": "Mn–Mn", "distance_Å": 7.76, "neighbours": 6, "J_meV": 3.88}]}, "ground_state": {"method": "r²SCAN+U", "program": "dft", "energy_above_hull_meV_per_atom": 64, "magnetic_order": "ferromagnetic"}, "notes_on_the_results": {"notes": ["They are fitted to E = −Σ J e·e over pairs of unit vectors, so a positive J favours parallel spins. There are 4 couplings, out to 9.4 Å, which take in those of longer bonds. Of the couplings, 1 is too small to tell from none, and taken as none. The fit misses the energies by 0.19 meV per spin, where those energies span 27 meV per spin.", "All of one atom's couplings add up to: Mn +30.0 meV.", "In the model this order is stable against every small turn, so no spiral, canting or other order lies lower."]}, "run_times": {"this_property": ["r²SCAN+U single point, 14 runs (spin-polarised): from 10 s (20 atoms, 81 k-points) to 44 s (40 atoms, 48 k-points) on 16 vCPUs, summing to 5.9 min.", "UppASD, classical Heisenberg Monte Carlo temperature scan with the model's ground state and spin waves (1 spin and 9 couplings per cell, supercells of some thousands of spins): 30 s on 16 vCPUs (AMD EPYC).", "Together these used 1.7 vCPU-hours."]}}